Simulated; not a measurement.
{"formula": "Cs2La2PaSe6", "space_group": "C2/m", "property": "lattice thermal conductivity", "of": {"temperature_K": 600}, "method": {"name": "the phonons' Boltzmann equation with three-phonon, four-phonon and isotope scattering but none by spins, and wave-like tunnelling between branches, on forces from r²SCAN+rVV10", "program": "The DFT code, phono3py 4.13 and FourPhonon 1.3, with our own scripts for the force constants", "known_error": "In our tests near 300 K, some in PBEsol, crystals that were too anharmonic for this method or had imaginary modes came out at 0.3 to 4 times the measured value."}, "notes": ["The crystal is taken as perfectly ordered, and any mixing of its elements on one kind of site, as in a solid solution, would usually lower the conductivity, and greatly if their masses differ widely.", "The forces are those of the ferromagnetic state that was calculated, at 0 K. Heat that the spins carry is left out, and so is their scattering of phonons. That scattering would lower the lattice's part, above all where the spins are disordered. In our test at 300 K, MnF₂, MnO and MnTe, and NiO and Fe₂O₃ with a U, came out at 0.7 to 1.4 times their measured conductivities, but Cr₂O₃ at 3.4 times.", "An element's sites are numbered in the order in which the structure lists them.", "Pa is taken as one isotope, and the defects that radioactive decay leaves in a real crystal, which lower its conductivity, are left out.", "Wavevectors q are in the reciprocal axes of the conventional cell.", "The vibrations are calculated without spin–orbit coupling, which can shift them with such heavy atoms.", "The remaining notes are on the crystal's structure and ground state.", "Few compounds of Pa have been made, so a missing competing phase is likelier than usual.", "A partly filled 5f shell has several states in r²SCAN, and a calculation can end in one that is up to 0.1 eV per atom above the lowest, with another gap and another ranking of the magnetic orders.", "r²SCAN puts the filled 5f levels of protactinium too high and the empty ones too low, so the real gap may be much wider than r²SCAN's.", "With spin–orbit coupling a gap in r²SCAN+rVV10 is usually too narrow, so it needn't be nearer the real one than the gap without.", "r²SCAN+rVV10 can choose the wrong magnetic order, or give one to a crystal that really has none."], "caution": "Some of these results are doubtful; see the notes after them.", "values": {"conductivity_W_per_m_K": null}, "structure": {"cell": {"a": 7.567, "b": 13.028, "c": 8.811, "beta": 106.94}, "sites": [["Cs", "4g", 0, 0.1705, 0], ["La", "4h", 0, 0.3339, 0.5], ["Pa", "2c", 0, 0, 0.5], ["Se", "4i", 0.2537, 0, 0.3126], ["Se", "8j", 0.2231, 0.1601, 0.6873]], "relaxed_in": "r²SCAN+rVV10", "starting_structure": "a calculated one from the Alexandria database"}, "ground_state": {"method": "r²SCAN+rVV10", "program": "dft", "energy_above_hull_meV_per_atom": 23, "magnetic_order": "ferromagnetic", "kind_of_order_is_decided_in_this_method": false}, "notes_on_the_results": {"notes": ["The conductivity isn't settled, since in displacements as large as thermal motion's at 600 K the cubic forces are 30.2% of the harmonic ones, and we trust force constants of the lattice at rest only up to 30%. Its phonons' widths are on average 4.1% of their frequencies. The fitted force constants give no imaginary phonon.", "The solution itself came to 0.72 W/(m K), as a mean over directions. That and the figures below may be far off, and count as no values. In our tests, crystals that were too anharmonic mostly came out at 0.4 to 0.9 times their measured conductivities, but CuI at 4 times. The force constants were fitted to the forces in 128 randomly displaced supercells, with Born charges found by perturbation theory with PBEsol+U, on the crystal as relaxed in that, with a U of 4 eV on Pa.", "By direction, the solution came to 0.88 W/(m K) along a, 0.82 along b and 0.50 along c, and its principal values are 0.46, 0.82 and 0.88. The lowest lies 2° from the normal to a and b.", "The heat capacity is 1.09 MJ/(m³ K). In displacements as large as classical thermal motion's, the cubic forces are 30% of the harmonic ones. The strongest bonds set that figure, which says little of a loosely held atom. Over all the modes, most of which carry little heat, the phonons' widths are on average 4.1% of their frequencies. Four-phonon collisions make 13% of the scattering of those that carry the heat.", "Half of the heat is carried by phonons below 32 cm⁻¹, and nine tenths below 91, in a spectrum that reaches 198. Half is carried by free paths of over 6.8 nm, in modes that hold 2.0% of the heat capacity. Half is carried by phonons that are faster than 1.5 km/s, and half by those that live longer than 4.7 ps. These medians follow whichever modes still carry the heat, so more scattering can raise them.", "By frequency, in steps of 20 cm⁻¹ from zero, the shares of the heat are 28, 31, 17, 8, 7, 1, 1 and 3%, with 4% above 160. By branch, counted from the lowest at each wavevector, the first 6 carry 20, 21, 21, 4, 3 and 3%, and the other 27 together 28%.", "These are the 8 modes with the largest shares of the heat on this mesh of 810 wavevectors, each with its number of equivalent wavevectors, its frequency, speed and lifetime, and their joint share: branch 3 at q = (1/9, 0, 0), ×2, 17 cm⁻¹, 3.3 km/s, 32 ps, 2.7%; branch 1 at q = (1/9, 0, −1/9), ×2, 9 cm⁻¹, 1.7 km/s, 110 ps, 2.5%; branch 3 at q = (0, 1/5, 0), ×2, 18 cm⁻¹, 3.4 km/s, 22 ps, 2.2%; branch 1 at q = (0, 1/5, 1/9), ×4, 12 cm⁻¹, 2.0 km/s, 30 ps, 1.7%; branch 3 at q = (1/9, 1/5, −1/9), ×4, 24 cm⁻¹, 3.0 km/s, 14 ps, 1.6%; branch 3 at q = (0, 0, 1/9), ×2, 13 cm⁻¹, 2.8 km/s, 26 ps, 1.4%; branch 3 at q = (1/9, 1/5, 0), ×4, 25 cm⁻¹, 3.3 km/s, 9.2 ps, 1.3%; branch 2 at q = (0, 1/5, 1/9), ×4, 12 cm⁻¹, 1.9 km/s, 28 ps, 1.3%. The modes nearest Γ also stand for the longer waves that the mesh misses, so their shares, and those of the lowest frequencies, depend on the mesh.", "It would be 14% higher without four-phonon scattering, the same with one isotope of each element, and the same by relaxation times. Tunnelling between modes gives 18% of it, or 0.13 W/(m K), which is left out of the shares of the heat above. Our own correction for the longest sound waves, which phono3py's mesh samples poorly, gives 9% of the conductivity. In grains of 100 nm, whose walls scatter every phonon, it is 0.62 W/(m K), or 86% as much. That includes 0.13 W/(m K) of tunnelling, which was calculated again with the walls' scattering added to the modes' widths. Of the heat in those grains, tunnelling aside, half is carried below 38 cm⁻¹ and nine tenths below 95, and the lowest three branches carry 56%. With tunnelling, the conductivity within such a grain is 0.74 W/(m K) along a, 0.73 along b and 0.43 along c. Tunnelling isn't calculated again for the mean values without four-phonon scattering and with one isotope of each element, but is held at 0.13 W/(m K).", "By the fitted force constants, the lowest optical mode at Γ is 47 cm⁻¹, moving the atoms mostly along a, with 76% of its kinetic energy on Cs and 10% on Pa; and the lowest mode of the waves that double the cell, at q = (0, 0, 1/2), is 23 cm⁻¹, moving the atoms mostly along a, with 45% of its kinetic energy on Se (28% on Se2 and 16% on Se1), 28% on Pa and 27% on La. Under 40 cm⁻¹ the fit can be off by tens of cm⁻¹, and can hide a weak instability. A mode can be low because its atoms are heavy, so these shares needn't show which atom is held most loosely.", "At 600 K its phonons are strongly damped. Heat then also shifts their frequencies, which is left out, and can change the value by a third or more.", "A separate calculation of its harmonic spectrum, by frozen waves, found no imaginary mode at its own wavevectors.", "The remaining notes are on the crystal's structure and ground state.", "The ground state's moments on protactinium are the spins alone, without the orbital moments that spin–orbit coupling brings. The real moments on protactinium, and their order, may be quite different, or they may vanish.", "The magnetic order is undecided, since the lowest states are too close to rank with confidence. The spins lie 7.5 Å or more apart and hardly couple, so they would be paramagnetic at all but the lowest temperatures."]}, "run_times": {"this_property": ["Drawing of randomly displaced supercells: 1 s on 4 vCPUs (Intel Xeon).", "r²SCAN+rVV10 single point, 132 runs (spin-polarised): from 16 s (33 atoms, 6 k-points) to 5.1 min (55 atoms, 9 k-points) on 16 vCPUs, summing to 2.3 h.", "PBEsol+U single point, 4 runs (11 atoms, spin-polarised): from 29 s (16 k-points, light settings) to 2.2 min (3×3×3 k-mesh) on 4 vCPUs (Intel Xeon), summing to 4.2 min.", "PBEsol+U search for the lowest filling of the orbitals, 2 runs (11 atoms, 8 k-points, spin-polarised, light settings): 33 s to 2.8 min each on 4 vCPUs (Intel Xeon).", "PBEsol+U relaxation, 2 runs (11 atoms, spin-polarised): 46 s (3×3×3 k-mesh, 7 steps) and 2.3 min (100 k-points, 2 steps) on 16 vCPUs.", "PBEsol+U single point with band energies, 2 runs (11 atoms, 100 k-points, spin-polarised): 37 s (bands at 35 k-points) and 65 s (bands at 78 k-points) on 16 vCPUs (Intel Xeon).", "PBEsol+U DFPT permittivity and Born charges with their ground state (11 atoms, 45 k-points, 144-point k-mesh for the field's response in a reduced basis, spin-polarised): 16 min on 16 vCPUs (Intel Xeon).", "phono3py and FourPhonon, phonon Boltzmann transport with three-phonon scattering and randomly sampled four-phonon processes, after a fit of force constants to given forces (11 atoms, 810 three-phonon q-points): 12 min on 16 vCPUs (AMD EPYC).", "Together these used 45 vCPU-hours."]}}